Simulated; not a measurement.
{"formula": "Se", "space_group": "P3_221", "property": "relaxed structure and ground state", "method": {"name": "r²SCANh", "program": "dft", "in_general": "The crystal is relaxed with density functional theory in a plane-wave PAW code, using r²SCANh, a hybrid of r²SCAN with a tenth of exact exchange, with spin. DFT starts from a learned potential's guess (PET-MAD or PET-OMat) where that lies near the starting structure, and from the starting structure too where the guess goes far. A few collinear magnetic orders are tried wherever a moment survives, and the relaxation keeps the starting symmetry unless such an order lowers it. All this is at 0 K, for perfectly ordered crystals, without zero-point energy, spin–orbit coupling, a Hubbard U or long-range dispersion forces. Here r²SCAN relaxes each crystal first and searches its magnetic orders. r²SCANh then relaxes it again on a coarser k-mesh, and its energy is corrected to the usual mesh by the change that r²SCAN shows between the two. That leaves an error of about 2 meV per atom in an insulator, and up to 20 in a metal. Where both functionals give a crystal no moments and a gap of over 0.15 eV, and r²SCAN shows that the coarser mesh displaces its structure, that is corrected in the same way."}, "structure": {"cell": {"a": 4.587, "c": 4.938}, "sites": [["Se", "3a", 0.2125, 0, "2/3"]], "relaxed_in": "r²SCANh", "starting_structure": "a measured one from the Crystallography Open Database", "before_relaxation": {"space_group": "P3_221", "cell": {"a": 4.355, "c": 4.949}, "sites": [["Se", "3a", 0.217, 0, "2/3"]]}}, "values": {"volume_Å3_per_atom": 29.99, "density_g_per_cm3": 4.37, "formation_energy_eV_per_atom": 0.0, "band_gap_eV": 2.01, "least_direct_gap_eV": 2.26, "magnetic_order": "none"}, "measured": ["Measured at an unlisted temperature: a = 4.355 Å and c = 4.949 Å (Wyckoff, Crystal Structures, volume 1, 1963; COD 9008579). The relaxed volume is 10.7% larger. In the measured cell, the relaxed fractional coordinates put every atom within 0.02 Å of its measured place."], "notes_on_the_results": {"notes": ["Relaxed Se: space group P3_221, 3 atoms in the primitive cell, 29.99 Å³ per atom, 4.37 g/cm³", "Neighbours: Se has 2 Se at 2.36 Å (103° apart).", "The strongest bonds, judged by their lengths, form chains, and the shortest contact between those is Se–Se at 3.63 Å.", "Formation energy: 0.000 eV per atom, from trigonal Se (space group P3_121).", "Magnetism: no moments.", "r²SCAN had relaxed the crystal to 29.27 Å³ per atom.", "Band gap (r²SCANh): 2.01 eV, indirect, from L to H. The least direct gap is 2.26 eV, at a point near k = (0.36, 0.27, 0.5). On this structure r²SCAN's gap is 1.48 eV, and its least direct gap is 1.72 eV. Here k is in the reciprocal axes of the conventional cell."]}, "run_times": {"this_calculation": ["r²SCAN single point, 3 runs (3 atoms): from 2 s (4×4×4 k-mesh) to 8 s (5×5×5 k-mesh, spin-polarised) on 4 vCPUs (Intel Xeon), summing to 17 s.", "r²SCAN relaxation, 2 runs (3 atoms): 14 s (486 k-points, 2 steps) and 17 s (5×5×5 k-mesh, 7 steps) on 4 vCPUs (Intel Xeon).", "r²SCANh relaxation (3 atoms, 4×4×4 k-mesh, 6 steps): 27 s on 16 vCPUs (AMD EPYC).", "r²SCAN single point with band energies, 3 runs (3 atoms, 5×5×5 k-mesh): from 5 s (bands at 21 k-points) to 9 s (bands at 115 k-points) on 4 vCPUs (Intel Xeon), summing to 20 s.", "r²SCANh single point with band energies (3 atoms, 180 k-points, bands at 5 k-points): 24 s on 16 vCPUs (AMD EPYC).", "Together these used 18 vCPU-minutes."]}}